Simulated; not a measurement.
{"material": "amorphous SiO₂/largely crystalline HfO₂ with an oxide layer of 75% Sn and 25% Nb", "family": "dipole layers between amorphous silica and largely crystalline hafnia", "design": {"dopant": "Sn", "codopant": "Nb", "share": 25}, "added_cations_1e14_per_cm2": {"Nb": 1.81, "Sn": 5.44}, "method": "Learned potentials made this structure. NEP89 quenched the two films, and PET-MAD relaxed them, and then, with every mass set to 25 u, melted the middle of the stack at 5000 K, held it at 3200 K for 4.5 ps, cooled it to 1400 K in 9 ps and then to 100 K, and relaxed it. r²SCAN at 500 eV (PAW, Γ point, dipole correction) then relaxed it for up to 12 steps, towards 0.12 eV/Å. Atoms tagged 0 stayed where the potentials put them, and those tagged 2 moved as one body. The undoped stacks' and crystalline oxides' values were calculated beforehand in the DFT code, with the same PAW files. A threshold shift is the vacuum step of a blank, which is the same stack with a layer of HfO₂, less this stack's.", "check_against_measurements": "This method missed its check: for six elements, differences between mean shifts were 0.32 V off, where 0.25 was allowed and predicting no change gives 0.44. That supports a large change's direction, and not its size. The other quantities are unchecked. No measured shift was compared for Nb. No measured shift was compared for Sn.", "limits": "There is no silicon channel, gate metal or fixed charge, and the layer was put at the interface by hand. The potentials have no explicit long-range electrostatics. PET-MAD's energies favour large dipoles more than r²SCAN's do, so it probably exaggerates differences between layers. The slab's free faces can set its gap. The melt's height is fixed by an assumed volume for each oxide, which the added thickness mostly repeats.", "note": "This is one small glass. Its step scatters from glass to glass by 0.6 to 1.2 V, depending on the layer, so only the mean of many is a prediction. A state's shares are as the DFT code divides it among the atoms, and another division would give other shares.", "zero_of_the_shifts": "The blank only adds HfO₂ to HfO₂, which should shift nothing, yet its vacuum step lies 0.26 ± 0.05 V from that of the stack with no layer, for an unknown cause. So the zero of these shifts is unsure by about that much, and those from the blank were mostly more negative than the measured ones. This layer's mean shift is negative from the blank and positive from the stack with no layer, so the calculation doesn't show which way it moves a threshold.", "threshold_shift_of_all_cells_V": {"mean": -0.129, "standard_error": 0.076, "cells": 112, "mean_from_the_stack_with_no_layer": 0.129}, "left_out_of_the_mean_because": "the gap was under 0.2 eV", "r2SCAN": {"vacuum_step_hafnia_less_silica_eV": -0.93, "slab_gap_eV": 0.023, "highest_filled_state_shares": {"O": 0.94, "Si": 0.0, "Hf": 0.05, "Sn": 0.0, "Nb": 0.0}, "lowest_empty_state_shares": {"O": 0.45, "Si": 0.04, "Hf": 0.0, "Sn": 0.51, "Nb": 0.0}, "threshold_shift_V": -0.714, "largest_force_left_eV_per_angstrom": 0.105, "dopants": {"Nb": {"effective_coordination_number": 4.67, "oxygen_bond_angstrom": 1.938, "share_of_its_oxygens_on_Si": 0.27, "share_of_its_oxygens_on_Hf": 0.91}, "Sn": {"effective_coordination_number": 4.4, "oxygen_bond_angstrom": 2.005, "share_of_its_oxygens_on_Si": 0.54, "share_of_its_oxygens_on_Hf": 0.5}}, "Si_O_Si_bridges": 37, "oxygens_on_one_Si": 22, "O_O_bonds": 0}, "structure_from_the_learned_potentials": {"cell_angstrom": [10.5, 10.5, 29.0], "elements": "O O O O O O Si Si Si O O O Si O Si Si Si Si O O O O O Si O O O Si O O Si O O O Si O O O Si O O Si O O O O O Si Si O Si O O O O O Si O O Si O Si O Si Si Si O O Si O O O O Hf Hf O Hf Hf O O Hf O O O Hf O O O O O O O Hf O Hf O O O O O Hf Hf O O O Hf Hf Hf O Hf O Hf O O O Hf O Hf O O O O O Hf O O O O O Hf O O Hf O Hf O O O Hf O O Hf Hf O Sn O O O O O Sn Sn O O O O O O O O Nb Nb O Sn O Sn Sn O O", "tags": "1100110000001101000110000111010110110110110000010000101110000101010101111222211212222121212221212122212221121111211212122121111222121111111122121111111111111111111111111", "positions_angstrom": [[7.988, 2.831, 16.278], [9.784, 6.051, 12.409], [2.245, 6.961, 5.808], [9.739, 0.756, 5.021], [1.059, 4.83, 10.777], [5.888, 10.189, 10.489], [4.377, 3.445, 6.589], [8.325, 4.834, 6.37], [2.793, 5.748, 6.736], [3.972, 4.904, 5.957], [1.731, 2.239, 8.659], [9.006, 8.667, 5.349], [4.112, 0.508, 17.151], [4.61, 9.414, 13.093], [6.05, 4.673, 8.597], [0.94, 10.158, 11.081], [5.438, 9.182, 6.426], [8.047, 7.608, 6.146], [8.058, 1.578, 6.792], [7.314, 4.329, 12.751], [0.022, 4.042, 14.159], [2.16, 9.079, 7.559], [0.265, 2.458, 6.598], [9.608, 6.411, 8.381], [4.755, 3.789, 8.15], [6.789, 3.908, 9.91], [2.434, 4.368, 12.964], [2.949, 9.47, 13.038], [3.973, 8.956, 5.75], [7.312, 1.918, 11.646], [6.451, 1.424, 6.67], [2.404, 0.271, 13.845], [9.068, 10.072, 20.318], [10.213, 9.863, 7.228], [10.011, 5.169, 11.064], [9.169, 3.776, 11.077], [1.187, 9.284, 5.151], [5.827, 6.155, 9.154], [9.171, 1.617, 16.084], [9.506, 5.06, 7.482], [9.4, 6.114, 9.915], [1.566, 4.434, 14.314], [5.422, 9.258, 8.069], [1.712, 4.614, 7.208], [3.032, 2.526, 6.476], [6.487, 8.022, 6.019], [5.645, 2.652, 5.958], [2.561, 4.534, 11.337], [9.346, 2.083, 5.932], [3.34, 6.514, 8.049], [2.411, 8.58, 6.023], [6.914, 4.845, 7.216], [7.193, 9.94, 13.56], [8.411, 7.38, 7.755], [3.561, 5.723, 11.014], [0.539, 9.502, 9.666], [2.59, 1.821, 9.945], [0.404, 7.352, 8.152], [8.251, 6.157, 5.433], [1.647, 2.975, 7.23], [6.047, 0.08, 5.866], [2.705, 7.372, 15.05], [5.942, 1.275, 8.203], [7.564, 3.475, 11.305], [10.173, 9.781, 5.607], [5.218, 0.113, 9.084], [8.738, 3.546, 5.448], [3.75, 0.754, 9.479], [0.667, 8.96, 8.172], [3.127, 3.146, 10.703], [2.352, 8.102, 13.666], [10.158, 10.08, 12.041], [6.03, 8.347, 16.811], [2.063, 4.233, 22.446], [9.06, 4.227, 22.452], [0.311, 0.092, 22.155], [0.316, 6.817, 23.548], [7.71, 6.204, 20.021], [7.361, 7.824, 18.762], [7.314, 5.342, 22.168], [0.487, 0.568, 19.932], [7.314, 0.093, 22.162], [5.565, 5.673, 23.979], [0.295, 2.814, 21.964], [3.812, 1.564, 23.547], [7.012, 7.206, 14.724], [2.061, 0.424, 23.965], [3.838, 9.775, 18.139], [5.56, 2.861, 23.932], [0.475, 4.394, 18.299], [2.071, 8.117, 23.911], [3.83, 8.066, 21.959], [0.307, 1.565, 23.547], [2.09, 6.942, 20.051], [3.821, 6.819, 23.547], [4.792, 0.046, 15.722], [9.067, 8.114, 23.925], [6.045, 4.978, 16.779], [2.067, 5.677, 23.971], [2.055, 2.864, 23.914], [5.566, 9.479, 22.443], [0.026, 7.267, 16.075], [9.063, 0.419, 23.972], [3.816, 0.093, 22.153], [5.571, 8.115, 23.922], [7.364, 1.217, 20.062], [5.688, 8.652, 14.836], [5.566, 4.228, 22.455], [9.432, 7.091, 20.107], [3.759, 5.7, 19.724], [4.844, 1.785, 17.917], [7.342, 6.705, 16.665], [5.558, 0.418, 23.97], [6.975, 10.365, 18.686], [9.059, 5.796, 15.603], [7.31, 1.565, 23.554], [5.401, 9.296, 20.382], [9.062, 9.478, 22.445], [0.336, 9.857, 18.346], [9.069, 5.671, 23.976], [3.82, 2.814, 21.966], [1.705, 5.976, 15.035], [3.818, 5.341, 22.163], [4.038, 2.56, 19.862], [2.022, 1.874, 19.179], [1.931, 9.676, 20.299], [2.145, 4.462, 20.417], [9.054, 2.862, 23.93], [7.308, 2.812, 21.969], [2.064, 9.483, 22.439], [5.463, 1.422, 20.47], [0.312, 5.34, 22.162], [8.738, 9.431, 18.318], [9.099, 4.514, 20.311], [9.071, 3.542, 18.385], [8.124, 5.395, 18.184], [8.898, 8.014, 16.889], [3.841, 7.33, 18.397], [2.046, 8.447, 18.594], [5.134, 4.189, 20.304], [0.31, 8.064, 21.962], [7.318, 6.819, 23.554], [1.859, 3.047, 17.496], [7.32, 8.063, 21.964], [4.194, 7.121, 9.711], [4.655, 1.775, 12.96], [9.468, 1.309, 14.531], [2.284, 3.362, 15.333], [10.116, 8.546, 14.626], [2.31, 9.39, 11.552], [0.447, 5.803, 19.832], [6.003, 0.548, 12.269], [1.466, 1.174, 10.912], [2.762, 1.275, 16.577], [7.102, 2.819, 18.703], [10.339, 2.396, 16.95], [9.377, 1.918, 19.538], [4.28, 7.25, 15.099], [8.716, 0.26, 16.783], [5.091, 2.765, 15.487], [5.456, 8.429, 18.842], [6.131, 3.178, 16.924], [3.44, 4.104, 18.254], [8.825, 5.056, 13.788], [0.629, 7.051, 18.02], [9.232, 10.013, 13.747], [3.605, 1.65, 14.635], [5.619, 6.656, 19.906], [1.984, 8.155, 16.282]]}, "structure_after_r2SCAN": {"cell_angstrom": [10.5, 10.5, 29.0], "elements": "O O O O O O Si Si Si O O O Si O Si Si Si Si O O O O O Si O O O Si O O Si O O O Si O O O Si O O Si O O O O O Si Si O Si O O O O O Si O O Si O Si O Si Si Si O O Si O O O O Hf Hf O Hf Hf O O Hf O O O Hf O O O O O O O Hf O Hf O O O O O Hf Hf O O O Hf Hf Hf O Hf O Hf O O O Hf O Hf O O O O O Hf O O O O O Hf O O Hf O Hf O O O Hf O O Hf Hf O Sn O O O O O Sn Sn O O O O O O O O Nb Nb O Sn O Sn Sn O O", "tags": "1100110000001101000110000111010110110110110000010000101110000101010101111222211212222121212221212122212221121111211212122121111222121111111122121111111111111111111111111", "positions_angstrom": [[8.03, 2.393, 16.181], [9.834, 5.805, 12.362], [2.245, 6.961, 5.808], [9.739, 0.756, 5.021], [1.09, 4.726, 10.634], [5.869, 10.018, 10.422], [4.377, 3.445, 6.589], [8.325, 4.834, 6.37], [2.793, 5.748, 6.736], [3.972, 4.904, 5.957], [1.731, 2.239, 8.659], [9.006, 8.667, 5.349], [4.193, 0.024, 16.955], [4.708, 8.99, 12.933], [6.05, 4.673, 8.597], [1.099, 10.035, 11.068], [5.438, 9.182, 6.426], [8.047, 7.608, 6.146], [8.058, 1.578, 6.792], [7.363, 4.067, 12.634], [0.049, 3.694, 13.967], [2.16, 9.079, 7.559], [0.265, 2.458, 6.598], [9.608, 6.411, 8.381], [4.755, 3.789, 8.15], [6.782, 3.864, 9.854], [2.467, 4.138, 12.834], [3.062, 9.084, 12.891], [3.973, 8.956, 5.75], [7.323, 1.724, 11.428], [6.451, 1.424, 6.67], [2.488, -0.134, 13.698], [9.105, 9.558, 20.116], [10.213, 9.863, 7.228], [10.032, 5.02, 10.964], [9.194, 3.626, 10.882], [1.187, 9.284, 5.151], [5.866, 6.166, 9.211], [9.208, 1.218, 15.884], [9.506, 5.06, 7.482], [9.416, 6.072, 9.907], [1.589, 4.059, 14.176], [5.422, 9.258, 8.069], [1.712, 4.614, 7.208], [3.032, 2.526, 6.476], [6.487, 8.022, 6.019], [5.645, 2.652, 5.958], [2.562, 4.439, 11.254], [9.346, 2.083, 5.932], [3.34, 6.514, 8.049], [2.411, 8.58, 6.023], [6.914, 4.845, 7.216], [7.302, 9.597, 13.394], [8.411, 7.38, 7.755], [3.52, 5.74, 11.08], [0.565, 9.532, 9.638], [2.639, 1.775, 9.904], [0.404, 7.352, 8.152], [8.251, 6.157, 5.433], [1.647, 2.975, 7.23], [6.047, 0.08, 5.866], [2.747, 6.981, 14.855], [5.942, 1.275, 8.203], [7.601, 3.294, 11.173], [10.173, 9.781, 5.607], [5.235, 0.095, 9.061], [8.738, 3.546, 5.448], [3.762, 0.703, 9.407], [0.667, 8.96, 8.172], [3.228, 3.132, 10.569], [2.405, 7.713, 13.456], [10.371, 9.861, 12.064], [6.108, 7.853, 16.616], [2.1, 3.683, 22.24], [9.098, 3.677, 22.246], [0.349, -0.458, 21.949], [0.354, 6.267, 23.342], [7.756, 5.726, 19.869], [7.443, 7.367, 18.615], [7.352, 4.792, 21.962], [0.514, 0.063, 19.748], [7.352, -0.457, 21.956], [5.603, 5.123, 23.773], [0.333, 2.264, 21.758], [3.85, 1.014, 23.341], [7.118, 6.699, 14.531], [2.099, -0.126, 23.759], [3.908, 9.282, 17.934], [5.597, 2.311, 23.726], [0.516, 3.909, 18.11], [2.109, 7.567, 23.705], [3.868, 7.516, 21.753], [0.345, 1.015, 23.341], [2.153, 6.436, 19.85], [3.859, 6.269, 23.341], [4.875, -0.422, 15.527], [9.104, 7.564, 23.719], [6.081, 4.546, 16.65], [2.105, 5.127, 23.765], [2.092, 2.314, 23.708], [5.604, 8.929, 22.237], [0.098, 6.862, 15.932], [9.1, -0.131, 23.766], [3.853, -0.457, 21.947], [5.609, 7.565, 23.716], [7.39, 0.719, 19.888], [5.787, 8.171, 14.647], [5.603, 3.678, 22.249], [9.523, 6.571, 19.976], [3.814, 5.177, 19.505], [4.914, 1.282, 17.753], [7.424, 6.221, 16.53], [5.595, -0.132, 23.764], [7.032, 9.935, 18.436], [9.158, 5.348, 15.536], [7.348, 1.015, 23.348], [5.477, 8.773, 20.168], [9.1, 8.928, 22.239], [0.377, 9.392, 18.141], [9.107, 5.121, 23.77], [3.858, 2.264, 21.76], [1.748, 5.587, 14.899], [3.856, 4.791, 21.956], [4.082, 2.021, 19.68], [2.059, 1.368, 18.985], [1.971, 9.172, 20.101], [2.184, 3.949, 20.208], [9.091, 2.312, 23.724], [7.346, 2.262, 21.763], [2.102, 8.933, 22.233], [5.499, 0.883, 20.299], [0.35, 4.79, 21.956], [8.776, 9.013, 18.083], [9.134, 3.997, 20.122], [9.111, 3.062, 18.201], [8.181, 4.937, 18.03], [8.946, 7.568, 16.719], [3.888, 6.824, 18.193], [2.112, 7.966, 18.414], [5.162, 3.655, 20.107], [0.348, 7.514, 21.756], [7.356, 6.269, 23.348], [1.896, 2.553, 17.325], [7.358, 7.513, 21.758], [4.17, 6.948, 9.711], [4.68, 1.422, 12.802], [9.466, 1.04, 14.301], [2.322, 2.934, 15.13], [10.154, 8.129, 14.462], [2.465, 9.136, 11.362], [0.524, 5.285, 19.646], [6.142, 0.3, 12.208], [1.635, 1.061, 10.952], [2.842, 0.814, 16.395], [7.123, 2.376, 18.576], [10.4, 1.927, 16.751], [9.414, 1.387, 19.281], [4.323, 6.841, 14.884], [8.799, -0.23, 16.434], [5.17, 2.31, 15.353], [5.51, 7.914, 18.631], [6.159, 2.744, 16.825], [3.493, 3.6, 18.046], [8.854, 4.775, 13.69], [0.682, 6.593, 17.844], [9.335, 9.676, 13.697], [3.657, 1.261, 14.497], [5.685, 6.12, 19.655], [2.045, 7.771, 16.09]]}, "run_times": ["melt and quench of 2 cells with the learned potential PET-MAD, 64 runs (169 atoms): 3,264 to 5,570 s each on 4 vCPUs (AMD EPYC, Intel Xeon).", "r²SCAN relaxation, 126 runs (169 atoms): 157 to 1,310 s each on 16 vCPUs (AMD EPYC, Intel Xeon).", "HSE06 single point, 3 runs (169 atoms): 434 to 859 s each on 16 vCPUs (AMD EPYC, Intel Xeon)."]}